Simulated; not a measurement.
{"formula": "Ti2S3", "space_group": "R-3", "property": "orbital make-up of the electronic states", "method": {"name": "r²SCAN, with Löwdin's projections of the states", "program": "our DFT code", "known_error": "In our tests on 61 crystals, our DFT code and VASP agreed within 0.05 eV on a centre and 1 point on a share nine times in ten, but another choice of orbitals often changes a share by 10 to 60% of itself, and typically moves a centre by 0.1 eV, or by 0.3 for an early metal's d and 0.7 for a metal's p."}, "notes": ["Our DFT code projects the states on free atoms' orbitals, made orthogonal by Löwdin's method, and our own script averages over energy, so counts and shares are approximate.", "A shell's centre is the mean energy of the middle 80% of its filled states, over all its element's atoms, and its marks are the means around their 10% and 90% points. Its count includes its share of the bonds, so a formally empty shell has one too.", "Energies are from the Fermi level, and states are counted down to −17 eV. A shell may have gaps between its marks, so its centre is a mean and needn't be a level. Weight in a distant band can pull a mark far out, and the centre too.", "Densities of states are of both spins, and are converged to about 5%, except beside narrow peaks and in dips. Those at the Fermi level are averaged over about 0.1 eV, so beside a steep edge they take in its tail.", "The rest of the states lies in shells that aren't named, such as most elements' outer s, or in no orbital, as between the atoms. Most metals' empty p shells aren't projected on, so their neighbours' counts and shares take in part of that weight.", "The remaining notes are on the crystal's structure and ground state.", "The crystal lies 17 meV per atom above another structure of this formula, one built by analogy with a form of Hf₂Se₃, in space group Cc."], "values": {"filled_shells": {"Ti 3d": {"electrons_per_atom": 2.8, "centre_eV": -3.18, "lower_mark_eV": null, "upper_mark_eV": -0.2}, "S 3p": {"electrons_per_atom": 4.6, "centre_eV": -4.22, "lower_mark_eV": -6.0, "upper_mark_eV": -2.5}}, "states_at_the_fermi_level_per_eV_per_atom": 0.58, "mean_states_per_eV_per_atom_in_ranges_from_the_fermi_level": {"−1.5 to 0 eV": 0.27, "−0.3 to 0 eV": 0.56, "0 to 0.3 eV": 0.62, "0 to 1.5 eV": 1.0}, "shares_at_the_fermi_level_percent": {"Ti 3d": 86, "S 3p": 9, "the rest": 5}, "states_at_the_fermi_level_per_eV_per_atom_of_its_element": {"Ti 3d": 1.24, "S 3p": 0.09}}, "structure": {"cell": {"a": 5.947, "c": 17.326}, "sites": [["Ti", "3a", 0, 0, 0], ["Ti", "3b", 0, 0, 0.5], ["Ti", "6c", 0, 0, 0.1663], ["S", "18f", -0.0005, 0.331, 0.4163]], "relaxed_in": "r²SCAN", "starting_structure": "a calculated one from the Alexandria database"}, "ground_state": {"method": "r²SCAN", "program": "our DFT code", "energy_above_hull_meV_per_atom": 17, "magnetic_order": "none"}, "notes_on_the_results": {"notes": ["Part of Ti 3d lies far down, among the s bands, which pull its lower mark down to −8.1 eV, so that isn't given as a value.", "Within 1.5 eV of the Fermi level the density of states, per eV and atom and averaged over about 0.1 eV, is highest (1.26) at +0.95 eV. Unaveraged, it is under 0.002, as in a gap or a very light band, from about −1.23 to −1.03 eV."]}, "run_times": {"this_property": ["Our DFT code, r²SCAN single point with density of states (10 atoms, 7×7×7 k-mesh, 13×13×13 k-mesh for the density of states): 20 s on 16 vCPUs (AMD EPYC)."]}}